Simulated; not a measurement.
{"formula": "LiUZrS4", "space_group": "Imma", "property": "band gap", "method": {"name": "HSE06, without phonons or spin–orbit coupling", "program": "dft", "known_error": "In our tests HSE06 left no gap in two magnets that are measured to have one of about 1 eV or more."}, "notes": ["The calculation keeps the crystal's symmetry, so it could miss a gap that needs orbitals or charges to order, or atoms to pair.", "The remaining notes are on the crystal's structure and ground state.", "A partly filled 5f shell has several states in r²SCAN, and a calculation can end in one that is up to 0.1 eV per atom above the lowest, with another gap and another ranking of the magnetic orders.", "The ground state's moments on uranium are the spins alone, without the orbital moments that spin–orbit coupling brings. The real moments on uranium, and their order, may be quite different, or they may vanish.", "r²SCAN puts the filled 5f levels of uranium too high and the empty ones too low, which can close a gap, and then makes its magnetic order unreliable.", "r²SCAN can give a metal moments that are too large, or that the real one lacks, and can choose the wrong order."], "values": {"band_gap_eV": 0.0}, "structure": {"cell": {"a": 7.51, "b": 8.074, "c": 10.951}, "sites": [["Li", "4e", 0, 0.25, 0.6292], ["U", "4a", 0, 0, 0], ["Zr", "4c", 0.25, 0.25, 0.25], ["S", "8h", 0, 0.0262, 0.2508], ["S", "8i", 0.2465, 0.25, 0.0135]], "relaxed_in": "r²SCAN", "starting_structure": "a calculated one from the Alexandria database"}, "ground_state": {"method": "r²SCAN", "program": "dft", "energy_above_hull_meV_per_atom": 39, "band_gap_eV": 0.0, "band_gap_with_spin_orbit_eV": 0.0, "magnetic_order": "ferromagnetic", "kind_of_order_is_decided_in_this_method": false}, "notes_on_the_results": {"notes": ["It isn't counted as a half-metal in HSE06: the minority spin has a gap of 2.56 eV, but the Fermi level lies at or beyond its upper edge."]}, "run_times": {"this_property": ["HSE06 single point with band energies (14 atoms, 48 k-points, bands at 7 k-points, spin-polarised): 41 min on 16 vCPUs (Intel Xeon).", "PBEsol+U single point, 3 runs (14 atoms, 2×2×2 k-mesh, spin-polarised): 17 to 46 s each on 4 vCPUs (Intel Xeon), summing to 84 s.", "PBEsol+U search for the lowest filling of the orbitals (14 atoms, 2×2×2 k-mesh, spin-polarised, light settings): 2.7 min on 4 vCPUs (Intel Xeon).", "HSE06 single point with band energies, with its SCF unconverged, 2 runs (14 atoms, 48 k-points, bands at 7 k-points, spin-polarised): 1.8 to 3.3 min each on 32 vCPUs (Intel Xeon).", "Together these used 14 vCPU-hours."]}}